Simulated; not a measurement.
{"title": "On fluorinated bixbyite In₂O₃(111), with 3.4 F per nm², one In atom takes 3 tfac in exchange for the surface's halide", "sort": "ligand exchange", "process": "A model of a step in thermal atomic layer etching. Materials and reagents are varied systematically, so this pair needn't be a known or workable etch.", "surface": "fluorinated bixbyite In₂O₃(111), with 3.4 F per nm². The reacting atom is one of the top In atoms, chosen for its bonds to F. It starts with 3 O and 3 F as neighbours, of which no F is terminal.", "notation": "Each energy is that of its equation's right side less the left, so it's negative where energy is released. What isn't in square brackets is a gas. tfac is trifluoroacetylacetonate.", "series": [{"series": "On fluorides and fluorinated surfaces, a metal atom takes 3 tfac in exchange for the surface's halide", "what_changes": "the surface", "here": "fluorinated bixbyite In₂O₃(111), with 3.4 F per nm²"}, {"series": "On fluorinated bixbyite In₂O₃(111), with 3.4 F per nm², one In atom takes 3 of an anionic ligand in exchange for the surface's halide", "what_changes": "the ligand", "here": "tfac"}, {"series": "On fluorinated bixbyite In₂O₃(111), with 3.4 F per nm², one In atom takes one tfac after another", "what_changes": "their number", "here": 3}, {"series": "On fluorides and fluorinated surfaces, a metal atom takes as many tfac as its valence", "what_changes": "the surface", "here": "fluorinated bixbyite In₂O₃(111), with 3.4 F per nm²"}], "method": {"slab": "The slab was cut from the bulk crystal, with 3 trilayers, of which the lowest is held. Some of the top layer's O were each exchanged for two F, at places that were sought with the learned potential PET-MAD and ranked in r²SCAN+rVV10. Its back has the same ending, which is held too. For this record DFT relaxed all but the 43 held atoms of the slab's 126 (In₄₈O₆₆F₁₂), in a periodic cell of 14.32 by 14.32 Å at 120° (1.78 nm²) that is 27.5 Å high.", "dft": "Plane-wave PAW DFT in our DFT code, with a cutoff of 570 eV (around which the plane waves fade out), a 2×2 mesh of k-points shifted from Γ by 0.5 and 0.5 of a step, Gaussian smearing of 0.02 eV and a dipole correction. Each gas is one molecule in a box, at the same cutoff. Structures were converged on r²SCAN+rVV10's own forces, to 0.03 eV/Å unless a doubt says otherwise, by our optimiser, in which a learned potential only chooses the next point. Each energy is then a single point with a search for lower electronic states, magnetic ones included. The values in HSE06-D3(BJ), rev-vdW-DF2, RPBE and ωB97M-V are such single points on r²SCAN+rVV10's structures, and not those methods' own minima or saddles. RPBE has no dispersion term, so can put a state that dispersion binds, as it does a large adsorbed molecule, far too high.", "search": "Each changed surface was searched with the potential PET-MAD-S 1.6, learned from r²SCAN without spin, with D3(BJ) added, in 432 to 624 relaxations from random starts, short hot dynamics, ligands placed anew and hops of anions. Only forms in which every ligand is whole and bonded to the reacting atom, and no other metal atom has moved by over 1.6 Å, were counted. Those counts include a deeper search, from new starts and with more moves of anions, for the surface with 2 tfac on its In atom and 2 F fewer, the surface with 3 tfac on its In atom and 3 F fewer and the surface without its In atom and 3 F. For the surface with 2 tfac on its In atom and 2 F fewer, DFT also relaxed a form that was found from another start. For the surface with 3 tfac on its In atom and 3 F fewer, DFT also relaxed a form that was found from another start. The vacancy was also searched without the limit on moves, which gained 0.1 eV at most. Molecules' shapes and spins were searched with the learned potential OrbMol-v2. DFT relaxed the lowest one or few of each, and its own lowest is given. A lower form may exist."}, "known_errors": ["This sort missed our check against the temperatures at which chlorosilanes and TiCl₄ begin to etch fluoride powders, which tests only an order. Over 17 cases, the energy of an atom's whole removal from one flat face in r²SCAN+rVV10 put 28 of 38 like pairs (74%) in the measured order, where the mark was 75% and chance gives 50%. Those cases rest on seven slabs, and no other ligand or sort of surface was tested.", "A search with twice the effort and another seed led DFT to a form of one of the changed surfaces over 0.1 eV lower in 11 of 46 repeated cases (by up to 1.33 eV). Those repeats were made without any deeper search. On halides, slabs with 1.5 to 2.1 times the atoms changed 12 cases' energies by 0.076 eV on average (2.1% of their mean size), and by at most 0.22. VASP, on the same structures and where it found the same total moments, changed 26 cases' energies by 0.035 eV on average (1.3% of their mean size), and by at most 0.18. A finer k-mesh changed 24 cases' energies by 0.007 eV on average (0.2% of their mean size), and by at most 0.08.", "With two or more ligands on the atom, one search alone can miss a far lower form. ", "Molecules and crystals passed our check of the changes between like cases, against measured or tabulated enthalpies, which include the vibrations that these energies lack. r²SCAN+rVV10's mean errors, with their shares of the enthalpies' mean size, were 0.17 eV (5%) for 19 sublimations of halides, 0.10 eV (9%) for 13 gaseous dimers and adducts, 0.31 eV (33%) for 9 gas reactions that each exchange two to four F for Cl (half of it from InF₃ alone) and 0.33 eV (35%) for 4 reactions that form gaseous acetylacetonates. In the first two groups its values mostly lie above the enthalpies. On r²SCAN+rVV10's structures the four shares were 4, 8, 50 and 52% in HSE06-D3(BJ); 11, 10, 39 and 46% in rev-vdW-DF2; 43, 42, 41 and 53% in RPBE; 4, 5, 35 and 24% in ωB97M-V.", "Energies are electronic ones, extrapolated to no smearing, with no zero-point, thermal or entropy terms and no spin–orbit coupling. They hold for this slab and coverage, and the slab's size wasn't varied for this case.", "These are differences between minima. No barrier was calculated, nor any decomposition of the ligands, and each gas is the one written molecule, though some would condense or form larger ones."], "values": [{"quantity": "energy to take up the last ligand from its acid", "definition": "[the surface with 2 tfac on its In atom and 2 F fewer] + Htfac → [the surface with 3 tfac on its In atom and 3 F fewer] + HF", "eV": {"r²SCAN+rVV10": 0.48, "HSE06-D3(BJ)": 0.46, "rev-vdW-DF2": 0.71, "RPBE": 2.11, "ωB97M-V": 0.36}, "agreement": "The 4 methods with dispersion agree on the sign, and span 0.35 eV, or 73% of r²SCAN+rVV10's value. RPBE, without dispersion, has the same sign as r²SCAN+rVV10."}, {"quantity": "energy for the atom to leave with its ligands", "definition": "[the surface with 3 tfac on its In atom and 3 F fewer] → [the surface without its In atom and 3 F] + In(tfac)₃", "eV": {"r²SCAN+rVV10": 4.34, "HSE06-D3(BJ)": 4.1, "rev-vdW-DF2": 2.96, "ωB97M-V": 4.57}}, {"quantity": "energy for the atom to leave as its plain halide", "definition": "[the starting surface] → [the surface without its In atom and 3 F] + InF₃", "eV": {"r²SCAN+rVV10": 6.65, "HSE06-D3(BJ)": 6.17, "rev-vdW-DF2": 5.54, "RPBE": 3.88, "ωB97M-V": 6.68}, "agreement": "The 4 methods with dispersion agree on the sign, and span 1.14 eV, or 17% of r²SCAN+rVV10's value. RPBE, without dispersion, has the same sign as r²SCAN+rVV10."}, {"quantity": "energy of the whole removal from this site", "definition": "[the starting surface] + 3 Htfac → [the surface without its In atom and 3 F] + In(tfac)₃ + 3 HF", "eV": {"r²SCAN+rVV10": 4.81, "HSE06-D3(BJ)": 4.45, "rev-vdW-DF2": 4.15, "RPBE": 3.24, "ωB97M-V": 4.72}, "agreement": "The 4 methods with dispersion agree on the sign, and span 0.66 eV, or 14% of r²SCAN+rVV10's value. RPBE, without dispersion, has the same sign as r²SCAN+rVV10."}], "notes": ["In the search for the surface with 2 tfac on its In atom and 2 F fewer, the learned potential met a form 1.09 eV below the given one, in which a ligand was no longer bonded to the reacting atom, and which DFT didn't calculate. That form was passed over, so the state may be metastable.", "With 2 tfac, 2 of the surface's own F have gone to new sites, and that state's energy includes this, on which the methods can differ much.", "In the search for the surface with 3 tfac on its In atom and 3 F fewer, the learned potential met a form 1.03 eV below the given one, in which a ligand was no longer bonded to the reacting atom, and which DFT didn't calculate. That form was passed over, so the state may be metastable.", "With 3 tfac, 3 of the surface's own F have gone to new sites, and that state's energy includes this, on which the methods can differ much."], "states": {"about": "All of these are r²SCAN+rVV10's, unless a key names another method. An atom's number is its place in the cell, and a bonded neighbour is any atom within about 1.3 times the sum of the covalent radii. A slab's gap and edges are those of the whole thin slab at its k-points, surface states and underside included, so they aren't the material's own. Those points omit Γ, so they can overstate even the slab's gap, and serve only to compare states. Where a molecule has no bound empty level, its LUMO is a state of its box. The dipole is the whole cell's, and is positive where its positive end is on top. Numbers differ from state to state. Positions are those of the reacting atom, its ligands and their bonded neighbours, or of the atoms around a vacancy, with the vacuum along +z.", "each": [{"state": "the starting surface", "formula": "In₄₈O₆₆F₁₂", "bonded_neighbours_Å": {"In102": "O85 2.11, O86 2.11, O84 2.11, F122 2.22, F123 2.22, F121 2.22"}, "bonds_that_tie_it_to_the_surface_Å": {"In102": [2.11, 2.11, 2.11, 2.22, 2.22, 2.22]}, "bader_charges_e": {"In102": 2.03}, "gap_eV": {"r²SCAN+rVV10": 1.99, "HSE06-D3(BJ)": 2.96}, "band_edges_from_the_vacuum_eV": {"r²SCAN+rVV10": {"highest_filled": -7.25, "lowest_empty": -5.26}, "HSE06-D3(BJ)": {"highest_filled": -7.94, "lowest_empty": -4.98}}, "dipole_e_Å": 0.04, "positions_Å": "O84 15.99 0.97 12.30; O85 14.33 -1.93 12.30; O86 12.65 0.96 12.30; In102 14.32 0.00 13.16; F121 14.38 1.89 14.32; F122 12.66 -0.89 14.32; F123 15.92 -0.99 14.32"}, {"state": "the surface with 2 tfac on its In atom and 2 F fewer", "formula": "In₄₈C₁₀H₈O₇₀F₁₆", "other_starts_relaxed_by_dft_lie_higher_by_eV": [0.16, 0.18, 0.35, 0.36, 0.39], "bonded_neighbours_Å": {"In102": "O86 2.08, O85 2.09, O84 2.10, O148 2.26, O134 2.53, F121 2.19"}, "bonds_that_tie_it_to_the_surface_Å": {"In102": [2.08, 2.09, 2.1, 2.19]}, "ligands'_bonds_to_metal_atoms_Å": ["tfac: O125–In111 2.23, O134–In102 2.53, O134–In111 2.28", "tfac: O139–In110 2.16, O148–In102 2.26, O148–In110 2.38"], "rise_from_its_starting_place_Å": 0.08, "bader_charges_e": {"In102": 1.99, "O125": -1.23, "O134": -1.26, "O139": -1.23, "O148": -1.28, "sum over the ligands": -1.49}, "gap_eV": {"r²SCAN+rVV10": 2.05, "HSE06-D3(BJ)": 2.93}, "dipole_e_Å": 0.59}, {"state": "the surface with 3 tfac on its In atom and 3 F fewer", "formula": "In₄₈C₁₅H₁₂O₇₂F₁₈", "other_starts_relaxed_by_dft_lie_higher_by_eV": [1.27, 1.27, 1.5, 1.85, 2.07, 2.08, 2.15], "bonded_neighbours_Å": {"In102": "O84 2.09, O85 2.10, O86 2.10, O147 2.29, O161 2.30, O133 2.46"}, "bonds_that_tie_it_to_the_surface_Å": {"In102": [2.09, 2.1, 2.1]}, "ligands'_bonds_to_metal_atoms_Å": ["tfac: O124–In111 2.23, O133–In102 2.46, O133–In111 2.36", "tfac: O138–In110 2.17, O147–In102 2.29, O147–In110 2.35", "tfac: O152–In109 2.16, O161–In102 2.30, O161–In109 2.41"], "rise_from_its_starting_place_Å": 0.2, "bader_charges_e": {"In102": 1.98, "O124": -1.23, "O133": -1.27, "O138": -1.24, "O147": -1.27, "O152": -1.24, "O161": -1.28, "sum over the ligands": -2.29}, "gap_eV": {"r²SCAN+rVV10": 2.03, "HSE06-D3(BJ)": 2.9}, "band_edges_from_the_vacuum_eV": {"r²SCAN+rVV10": {"highest_filled": -6.58, "lowest_empty": -4.55}, "HSE06-D3(BJ)": {"highest_filled": -7.18, "lowest_empty": -4.28}}, "dipole_e_Å": 0.67, "positions_Å": "O84 15.94 0.86 12.35; O85 14.21 -1.84 12.37; O86 12.73 0.95 12.36; In102 14.32 0.00 13.36; In109 16.23 2.80 13.33; In110 15.77 -3.06 13.34; In111 10.89 0.23 13.31; O124 9.53 -0.35 14.97; C125 9.73 -1.15 15.91; C126 8.47 -1.52 16.72; F127 8.48 -2.80 17.11; F128 7.37 -1.31 15.99; F129 8.40 -0.75 17.81; C130 10.94 -1.71 16.34; C131 12.21 -1.55 15.78; C132 13.35 -2.24 16.43; O133 12.45 -0.88 14.69; H134 10.88 -2.37 17.19; H135 13.06 -2.73 17.36; H136 14.16 -1.53 16.63; H137 13.76 -3.00 15.75; O138 16.47 -3.95 15.19; C139 17.16 -3.39 16.08; C140 17.85 -4.38 17.04; F141 18.88 -3.86 17.70; F142 18.25 -5.48 16.41; F143 16.93 -4.76 17.96; C144 17.12 -2.03 16.46; C145 16.47 -1.00 15.83; C146 16.54 0.36 16.42; O147 15.80 -1.13 14.69; H148 17.72 -1.77 17.32; H149 17.16 0.37 17.32; H150 15.54 0.71 16.69; H151 16.96 1.08 15.71; O152 16.61 3.83 15.20; C153 15.78 4.16 16.07; C154 16.30 5.22 17.06; F155 17.04 4.58 17.99; F156 15.34 5.88 17.70; F157 17.10 6.10 16.45; C158 14.61 3.45 16.46; C159 14.03 2.38 15.82; C160 12.85 1.72 16.46; O161 14.42 1.91 14.64; H162 14.11 3.81 17.34; H163 12.59 2.20 17.39; H164 13.09 0.67 16.66; H165 11.99 1.75 15.78"}, {"state": "Htfac", "formula": "C₅H₅O₂F₃", "bonded_neighbours_Å": {"H1": "O11 1.02"}, "bader_charges_e": {"H1": 0.65, "O11": -1.19}}, {"state": "HF", "formula": "HF", "bonded_neighbours_Å": {"H1": "F2 0.92"}, "bader_charges_e": {"H1": 0.72, "F2": -0.72}}, {"state": "the surface without its In atom and 3 F", "formula": "In₄₇O₆₆F₉", "other_starts_relaxed_by_dft_lie_higher_by_eV": [0.38, 0.4, 0.47], "bonded_neighbours_Å": {"O86": "In110 2.06, In61 2.08, In100 2.13", "O85": "In109 2.06, In59 2.08, In101 2.13", "O84": "In108 2.06, In60 2.08, In99 2.13", "F120": "In110 2.12, In101 2.21", "F121": "In109 2.12, In99 2.21", "In110": "O86 2.06, O92 2.15, O89 2.15, O117 2.16, F120 2.12", "In109": "O85 2.06, O91 2.15, O88 2.15, O119 2.16, F121 2.12", "In108": "O84 2.06, O90 2.15, O87 2.15, O118 2.16, F122 2.12"}, "gap_eV": {"r²SCAN+rVV10": 1.71, "HSE06-D3(BJ)": 2.71}, "dipole_e_Å": 0.43, "positions_Å": "O84 16.06 0.93 12.23; O85 14.26 -1.97 12.23; O86 12.65 1.04 12.23; In108 16.14 2.71 13.27; In109 15.75 -2.93 13.27; In110 11.07 0.22 13.27; F120 12.13 -1.15 14.48; F121 16.41 -1.32 14.48"}, {"state": "In(tfac)₃", "formula": "InC₁₅H₁₂O₆F₉", "bonded_neighbours_Å": {"In1": "O25 2.13, O16 2.13, O39 2.14, O11 2.14, O2 2.15, O30 2.15"}, "bader_charges_e": {"In1": 2.09, "O2": -1.21, "O11": -1.23, "O16": -1.2, "O25": -1.22, "O30": -1.21, "O39": -1.22}, "homo_lumo_gap_eV": {"r²SCAN+rVV10": 3.53, "HSE06-D3(BJ)": 4.37}, "positions_Å": "In1 11.08 9.93 10.23; O2 10.27 11.01 8.55; C3 10.42 12.26 8.42; C4 9.37 12.86 7.47; F5 9.39 12.24 6.28; F6 9.55 14.17 7.24; F7 8.15 12.71 7.99; C8 11.35 13.10 9.00; C9 12.36 12.69 9.89; C10 13.34 13.70 10.40; O11 12.52 11.51 10.32; H12 11.31 14.14 8.73; H13 13.25 14.66 9.90; H14 14.35 13.31 10.28; H15 13.18 13.83 11.47; O16 12.27 8.66 8.99; C17 13.14 7.84 9.42; C18 13.87 7.14 8.26; F19 12.99 6.47 7.50; F20 14.79 6.26 8.68; F21 14.48 8.04 7.48; C22 13.50 7.53 10.72; C23 12.91 8.08 11.87; C24 13.39 7.63 13.22; O25 11.99 8.95 11.88; H26 14.27 6.79 10.85; H27 14.19 6.90 13.16; H28 12.54 7.21 13.77; H29 13.72 8.51 13.78; O30 9.79 11.11 11.48; C31 8.53 11.08 11.36; C32 7.86 12.33 11.96; F33 8.22 12.48 13.25; F34 6.52 12.30 11.91; F35 8.27 13.42 11.30; C36 7.72 10.12 10.78; C37 8.19 8.92 10.19; C38 7.20 7.94 9.65; O39 9.41 8.60 10.08; H40 6.66 10.28 10.79; H41 7.46 6.94 10.01; H42 7.30 7.92 8.56; H43 6.18 8.18 9.91"}, {"state": "InF₃", "formula": "InF₃", "bonded_neighbours_Å": {"In1": "F4 1.92, F3 1.92, F2 1.92"}, "bader_charges_e": {"In1": 2.05, "F4": -0.68}}]}, "run_times": ["r²SCAN+rVV10 relaxation in our DFT code, with the learned potential PET-MAD choosing the steps, 23 runs (122 to 165 atoms): 87 to 1,525 s each on 16 vCPUs (AMD EPYC, AMD EPYC 9755, Intel Xeon).", "r²SCAN+rVV10 single point in our DFT code, with a search for lower electronic states, 23 runs (122 to 165 atoms): 194 to 801 s each on 16 vCPUs (AMD EPYC, AMD EPYC 9755, Intel Xeon, Intel Xeon 6975P-C).", "search for low forms with the learned potential PET-MAD and D3(BJ), 9 runs (122 to 165 atoms): 2,041 to 6,104 s each on 16 vCPUs (AMD EPYC, Intel Xeon).", "search for low forms with the learned potential PET-MAD and D3(BJ) (126 atoms): 1,986 s on 32 vCPUs (AMD EPYC).", "rev-vdW-DF2 single point in our DFT code, with a search for lower electronic states, 5 runs (122 to 165 atoms): 163 to 301 s each on 16 vCPUs (AMD EPYC, Intel Xeon 6975P-C).", "RPBE single point in our DFT code, with a search for lower electronic states, 5 runs (122 to 165 atoms): 143 to 472 s each on 16 vCPUs (AMD EPYC, AMD EPYC 9755).", "HSE06-D3(BJ) single point in our DFT code, with a search for lower electronic states, 2 runs (122 to 126 atoms): 30 to 31 s each on one H200.", "ωB97M-V single point in our DFT code, with a search for lower electronic states, 2 runs (122 to 126 atoms): 99 to 112 s each on one H200.", "HSE06-D3(BJ) single point in our DFT code, with a search for lower electronic states, 3 runs (122 to 165 atoms): 34 to 45 s each on one H100.", "ωB97M-V single point in our DFT code, with a search for lower electronic states, 3 runs (122 to 165 atoms): 114 to 152 s each on one H100.", "search for a molecule's low forms with the learned potential OrbMol-v2, 4 runs (2 to 43 atoms): 16 to 435 s each on 8 vCPUs (AMD EPYC).", "r²SCAN+rVV10 relaxation of a molecule in our DFT code, with the learned potential OrbMol-v2 choosing the steps, 4 runs (2 to 43 atoms): 12 to 123 s each on 16 vCPUs (AMD EPYC, Intel Xeon).", "r²SCAN+rVV10 single point of a molecule in our DFT code, with a search for lower electronic states, 2 runs (15 to 43 atoms): 43 to 63 s each on 16 vCPUs (AMD EPYC).", "rev-vdW-DF2 single point of a molecule in our DFT code, with a search for lower electronic states, 2 runs (15 to 43 atoms): 20 to 44 s each on 16 vCPUs (AMD EPYC).", "RPBE single point of a molecule in our DFT code, with a search for lower electronic states, 2 runs (15 to 43 atoms): 10 to 205 s each on 16 vCPUs (AMD EPYC, Intel Xeon).", "HSE06-D3(BJ) single point of a molecule in our DFT code, with a search for lower electronic states (15 atoms): 19 s on one H200.", "ωB97M-V single point of a molecule in our DFT code, with a search for lower electronic states (15 atoms): 22 s on one H200.", "r²SCAN+rVV10 single point of a molecule in our DFT code, with a search for lower electronic states, 2 runs (2 to 4 atoms): 32 to 34 s each on 8 vCPUs (AMD EPYC).", "rev-vdW-DF2 single point of a molecule in our DFT code, with a search for lower electronic states, 2 runs (2 to 4 atoms): 18 to 21 s each on 8 vCPUs (AMD EPYC).", "RPBE single point of a molecule in our DFT code, with a search for lower electronic states, 2 runs (2 to 4 atoms): 9 to 11 s each on 8 vCPUs (AMD EPYC).", "HSE06-D3(BJ) single point of a molecule in our DFT code, with a search for lower electronic states, 2 runs (2 to 4 atoms): 19 to 23 s each on 8 vCPUs (AMD EPYC).", "ωB97M-V single point of a molecule in our DFT code, with a search for lower electronic states, 2 runs (2 to 4 atoms): 58 to 66 s each on 8 vCPUs (AMD EPYC).", "HSE06-D3(BJ) single point of a molecule in our DFT code, with a search for lower electronic states (43 atoms): 237 s on 16 vCPUs (Intel Xeon).", "a run of our DFT code that needed more memory (43 atoms): 86 s on 16 vCPUs (AMD EPYC).", "ωB97M-V single point of a molecule in our DFT code, with a search for lower electronic states (43 atoms): 1,010 s on 32 vCPUs (Intel Xeon)."]}